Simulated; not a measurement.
{"material": "NiBi", "family": "compounds of solder joints and wire bonds", "design": {"compound": "NiBi", "pad": "Ni", "solder": "Bi"}, "formula": "NiBi", "started_from": "a structure of the plain compound from a list of calculated crystals, which a learned potential may have relaxed", "space_group_of_that_start": "P6_3/mmc", "method": "r²SCAN, at 0 K, with the cell and atoms relaxed and without spin–orbit coupling", "check_against_measurements": {"summary": "For plain compounds the change of volume passed its check against diffraction, where differences between two missed by 1.6 percentage points (root mean square, 106 crystals), or 2.1 for those of Fe and Co (19). Differences in the heat missed calorimetry's by 11 kJ for each mole of atoms on 44 crystals, and by 9 on 8 of Fe and Co. Young's modulus was compared with measurements on 15, one of them calculated in another structure, while Fe₃Al, tried later, gave no value. The energy above rivals is unchecked.", "properties": {"change of volume": {"bar": "met", "least_change_taken_as_resolved": "2.2 percentage points"}, "heat of reaction": {"bar": "missed, with an error in a change of 11 kJ for each mole of atoms, against a bar of 8 and 27 for predicting no change", "least_change_taken_as_resolved": "11.1 kJ/mol of atoms"}, "Young's modulus": {"bar": "missed, with an error in a ratio of a factor of 1.33, against a bar of 1.22 and 1.58 for predicting no change", "least_change_taken_as_resolved": "34%"}}}, "warnings": "The compound is in the lowest of the ordered structures that were tried, which isn't always the one that is known, and it may form only when hot or under pressure. Most measured compounds of Cu, Ni, Fe and Co give out more heat than is calculated, so a positive heat needn't mean that one doesn't form. The rivals are the elements and a list of binary compounds, calculated in the same way, with no solid solutions or ternary compounds. Phonons aren't tested.", "volume_change_on_forming_from_the_solid_elements_percent": -18.82, "heat_of_formation_kJ_per_mole_of_atoms": 2.27, "energy_above_its_rivals_kJ_per_mole_of_atoms": 2.27, "rivals_lowest_mixture_by_shares_of_the_atoms": {"Ni": 0.5, "Bi": 0.5}, "largest_move_of_an_atom_on_relaxing_angstrom": 0.0, "largest_strain_of_the_cells_shape_percent": 0.6, "passes_the_test_of_stability": true, "test_of_stability": "On relaxing, no atom moves by over 0.6 Å and the cell's shape strains by at most 12%. The crystal also lies at most 5 kJ for each mole of atoms above its rivals, or, if the compound without additives already lies above its own rivals, at most 5 kJ more than that.", "volume_cubic_angstrom_per_atom": 19.229, "density_g_per_cm3": 11.558, "structure_before_relaxing": {"cell_angstrom": [[4.1569, 0.0, 0.0], [-2.0785, 3.6, 0.0], [0.0, 0.0, 5.2436]], "symbols": ["Ni", "Ni", "Bi", "Bi"], "fractional_positions": [[0.0, 0.0, 0.5], [0.0, 0.0, 0.0], [0.33333, 0.66667, 0.25], [0.66667, 0.33333, 0.75]]}, "structure_after_relaxing": {"cell_angstrom": [[4.1174, 0.0, 0.0], [-2.0587, 3.5658, 0.0], [0.0, 0.0, 5.2389]], "symbols": ["Ni", "Ni", "Bi", "Bi"], "fractional_positions": [[0.0, 0.0, 0.5], [0.0, 0.0, 0.0], [0.33333, 0.66667, 0.25], [0.66667, 0.33333, 0.75]]}, "hill_moduli_GPa": {"young": 110.9, "bulk": 101.7, "shear": 42.1}, "elastic_constants_in_the_relaxed_structures_axes_GPa": [[150.2, 72.4, 81.6, 0.0, 0.0, -0.0], [72.4, 150.2, 81.6, 0.0, -0.0, 0.0], [81.6, 81.6, 144.3, 0.0, -0.0, -0.0], [0.0, 0.0, 0.0, 53.1, 0.0, -0.0], [0.0, -0.0, -0.0, 0.0, 53.1, -0.0], [-0.0, 0.0, -0.0, -0.0, -0.0, 38.9]], "elasticity": "Voigt order xx, yy, zz, yz, xz, xy, with engineering shears, from stresses under strains of about 1% with the atoms relaxed. The moduli are Hill's means for random grains.", "run_times": ["r²SCAN relaxation of the cell, 2 runs (4 atoms): 45 to 102 s each on 4 vCPUs (AMD EPYC).", "r²SCAN relaxation in a strained cell, 4 runs (4 atoms): 20 to 103 s each on 4 vCPUs (AMD EPYC).", "r²SCAN relaxation in a strained cell (4 atoms): 27 s on 16 vCPUs (AMD EPYC).", "r²SCAN bands in the DFT code (4 atoms): 7 s on 16 vCPUs (AMD EPYC)."]}